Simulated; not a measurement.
{"formula": "Rb3MoF6", "space_group": "P2_1/c", "property": "magnetic ordering temperature, exchange couplings and magnons", "method": {"name": "r²SCAN+U (U = 2.7 eV on Mo) fit to collinear orders' energies, with a classical Monte Carlo", "program": "The DFT code and UppASD 6.0.2", "known_error": "On oxides and fluorides with a U it was mostly too low, and came within a quarter of the measured ordering temperature for 7 of 9 in our first test but only 1 of 11 in a second, where it gave 0.1 to 2 times the measured one, and it was far too high for a ferromagnetic iodide."}, "notes": ["These values belong to the calculated collinear order, which may well not be the real one, and another order would have others.", "The couplings are from the energies of collinear orders, with the relaxed crystal held. 17 runs were made, in cells of up to 40 atoms. The k-meshes have 12 to 24 points.", "The remaining notes are on the crystal's structure and ground state.", "The gap in r²SCAN+U may be too narrow, but a U on Mo or W can also open a gap in a crystal that is really a metal.", "r²SCAN+U can choose the wrong magnetic order, or give one to a crystal that really has none."], "caution": "The crystal's structure or ground state is in some doubt; see the notes after the results.", "structure": {"cell": {"a": 6.426, "b": 6.676, "c": 11.18, "beta": 125.03}, "sites": [["Rb", "2a", 0, 0, 0], ["Rb", "4e", 0.2335, 0.0501, 0.7487], ["Mo", "2d", 0.5, 0, 0.5], ["F", "4e", 0.1979, 0.1738, 0.4578], ["F", "4e", 0.2745, 0.746, 0.4408], ["F", "4e", 0.3814, 0.0428, 0.2863]], "relaxed_in": "r²SCAN+U (U = 2.7 eV on Mo)", "starting_structure": "a calculated one from the Alexandria database"}, "values": {"curie_temperature_K": null}, "ground_state": {"method": "r²SCAN+U", "program": "dft", "energy_above_hull_meV_per_atom": 0, "magnetic_order": "ferromagnetic", "kind_of_order_is_decided_in_this_method": false}, "notes_on_the_results": {"notes": ["They are fitted to E = −Σ J e·e over pairs of unit vectors, so a positive J favours parallel spins. There are 6 couplings, out to 9.3 Å, which take in those of longer bonds. The fit has no separate term for one bond within that reach, at 9.27 Å, so its coupling is either missing or taken in by others. The fit misses the energies by 0.00 meV per spin, where those energies span 0.04 meV per spin. The spins are Mo 3.0 μB, by the orders' net moments.", "No coupling reaches 0.01 meV, so its spins are as good as free, and there are no values.", "The remaining notes are on the crystal's structure and ground state.", "The magnetic order is undecided, since the lowest states are too close to rank with confidence.", "The gap depends on the order: in r²SCAN+U and on the same k-points, another state, with opposed spins and no net moment, has a gap that is 0.09 eV wider."]}, "run_times": {"this_property": ["r²SCAN+U single point, 16 runs (spin-polarised): from 13 s (40 atoms, 12 k-points) to 31 s (40 atoms, 18 k-points) on 16 vCPUs (Intel Xeon), summing to 5.5 min.", "r²SCAN+U single point (20 atoms, 24 k-points, spin-polarised): 31 s on 4 vCPUs (Intel Xeon).", "Together these used 91 vCPU-minutes."]}}